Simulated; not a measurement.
{"formula": "Mg3Cu4Al2", "space_group": "C2/m", "property": "plasma frequency and Fermi velocity", "method": {"name": "r²SCAN", "program": "The DFT code and BoltzTraP2 26.3.1", "known_error": "In our tests on 28 metals, its plasma frequencies missed the measured ones by 13% in the median and were mostly too high, most of all in the magnets Fe and FeSn, at 1.7 and 2.6 times the measured."}, "notes": ["BoltzTraP2 interpolated the bands from 8951 irreducible k-points. The sums over the Fermi surface are at 300 K, without spin–orbit coupling. The plasma frequency is Drude's, unscreened. All electrons are taken to have one mean free path λ, which isn't calculated. Correlations that make electrons heavier are left out."], "caution": "The crystal's structure or ground state is in some doubt; see the notes after the results.", "structure": {"cell": {"a": 9.074, "b": 4.14, "c": 7.782, "beta": 96.92}, "sites": [["Mg", "2a", 0, 0, 0], ["Mg", "4i", 0.3804, 0, 0.6093], ["Cu", "4i", 0.0883, 0, 0.6309], ["Cu", "4i", 0.2702, 0, 0.9134], ["Al", "4i", 0.3091, 0, 0.2291]], "relaxed_in": "r²SCAN", "starting_structure": "a calculated one from the Alexandria database"}, "values": {"plasma_frequency_eV": 5.98, "rms_fermi_velocity_1e5_m_per_s": 9.26, "resistivity_times_mean_free_path_1e-16_ohm_m2": 13.5, "lowest_plasma_frequency_eV": 4.82, "highest_plasma_frequency_eV": 6.91, "resistivity_times_mean_free_path_along_best_axis_1e-16_ohm_m2": 10.8, "resistivity_times_mean_free_path_along_worst_axis_1e-16_ohm_m2": 18.6}, "ground_state": {"method": "r²SCAN", "program": "dft", "energy_above_hull_meV_per_atom": 103, "magnetic_order": "none"}, "notes_on_the_results": {"notes": ["The plasma frequency is 6.91 eV along b, 6.01 at 3° from the normal to the ab plane and 4.82 at 3° from a, with a root mean square of 5.98. On their own k-mesh, these sums have 0.26 states per eV and atom at the Fermi level.", "The resistivity times λ is 10.8 × 10⁻¹⁶ Ω m² along b, 13.1 at 3° from the normal to the ab plane and 18.6 at 3° from a, with a harmonic mean of 13.5.", "The remaining notes are on the crystal's structure and ground state.", "The crystal lies 103 meV per atom above another structure of this formula, one from the Materials Project in space group C2/m too but with its atoms arranged differently."]}, "run_times": {"this_property": ["r²SCAN single point with band energies, 17 runs (9 atoms, 300 k-points): from 7 s (bands at 320 k-points) to 50 s (bands at 1,043 k-points) on 16 vCPUs, summing to 6.3 min.", "BoltzTraP2, band interpolation and Boltzmann transport, 4 runs (9 atoms, 6 bands): from 17 s (164 irreducible k-points) to 68 s (3,128 irreducible k-points) on 4 vCPUs (AMD EPYC), summing to 2.0 min.", "BoltzTraP2, band interpolation and Boltzmann transport (9 atoms, 6 bands, 8,951 irreducible k-points): 4.4 min on 32 vCPUs (AMD EPYC).", "Together these used 4.1 vCPU-hours."]}}